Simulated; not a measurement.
{"formula": "CdAl4S7", "space_group": "Pmn2_1", "property": "effective masses", "method": {"name": "r²SCAN+rVV10 without spin–orbit coupling or phonons, as the bare bands' conductivity masses, averaged over each edge's carriers at 300 K", "program": "The DFT code and BoltzTraP2 26.3.1", "known_error": "We have no test on bands as narrow as its holes', whose masses depend strongly on the functional, and whose real carriers often hop as small polarons, while in our tests the electrons' masses of 12 semiconductors were 8% off HSE06's."}, "notes": ["A carrier's mass is the harmonic mean over directions.", "The distance to the next band is the least at one k-point, among the states within 0.1 eV of the edge.", "Spin–orbit coupling splits a degenerate valence top, and can make the holes' density-of-states mass lighter.", "Coordinates of k are in the reciprocal axes of the conventional cell.", "The remaining notes are on the crystal's structure and ground state.", "The gap in r²SCAN+rVV10 is typically 20 to 30% too narrow, by our tests."], "values": {"electron_mass_mₑ": 0.47, "electron_masses_by_direction_mₑ": {"along a": 0.39, "along b": 0.42, "along c": 0.71}, "electron_density_of_states_mass_mₑ": 0.46, "effective_density_of_conduction_states_at_300_K_per_cm3": 7.9e+18, "conduction_bottom_at": "Γ", "distance_to_the_next_conduction_band_eV": 0.36, "hole_mass_mₑ": 4.7, "hole_masses_by_direction_mₑ": {"along c": 3.4, "along a": 3.5, "along b": 17}, "hole_density_of_states_mass_mₑ": 10, "effective_density_of_valence_states_at_300_K_per_cm3": 8e+20, "valence_top_at": "zone-boundary point k = (0.5, 0.5, 0.5)", "distance_to_the_next_valence_band_eV": 0.0}, "structure": {"cell": {"a": 15.291, "b": 6.458, "c": 6.088}, "sites": [["Cd", "2a", 0, 0.1551, 0], ["Al", "4b", 0.125, 0.6701, 0.0885], ["Al", "4b", 0.2429, 0.8281, 0.5597], ["S", "2a", 0, 0.7832, 0.9252], ["S", "4b", 0.119, 0.6999, 0.4455], ["S", "4b", 0.1371, 0.3465, 0.9447], ["S", "4b", 0.2426, 0.8386, 0.9378]], "relaxed_in": "r²SCAN+rVV10", "starting_structure": "a calculated one from the Alexandria database"}, "ground_state": {"method": "r²SCAN+rVV10", "program": "dft", "energy_above_hull_meV_per_atom": 89, "magnetic_order": "none"}, "notes_on_the_results": {"notes": ["Two bands meet at the valence top, to within 5 meV."]}, "run_times": {"this_property": ["r²SCAN+rVV10 single point with band energies, 6 runs (24 atoms, 18 k-points): from 17 s (bands at 27 k-points) to 96 s (bands at 320 k-points) on 16 vCPUs, summing to 5.6 min.", "BoltzTraP2, band interpolation and Boltzmann transport (24 atoms, 7 bands, 451 irreducible k-points): 7 s on 4 vCPUs (Intel Xeon).", "Together these used 91 vCPU-minutes."]}}